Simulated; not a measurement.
{"property": "adsorption energy", "adsorbate": "CoCp(CO)2", "adsorbate_name": "dicarbonyl(cyclopentadienyl)cobalt", "adsorbate_formula": "C7H5CoO2", "surface": "bare Pd(111)", "series": ["Adsorption of CoCp(CO)2 on the close-packed faces of bare metals, changing the metal"], "definition": "The energy of the slab with one adsorbate, less those of the relaxed clean slab and the free adsorbate, so that a negative one means binding. It has no zero-point, thermal or spin–orbit term.", "method": "Plane-wave PAW DFT, with a dipole correction and Gaussian smearing of 0.2 eV, extrapolated to none. r²SCAN+rVV10 relaxed the slabs at a cutoff of 570 eV with a shifted 2×2 mesh, and their energies are single points with a shifted 3×3 mesh. rev-vdW-DF2 and vdW-DF2 each relaxed the lowest structure and its references again, with no search of its own (so a looser form may be lower in it) and with the slab scaled to its own lattice, at 510 eV (570 for vdW-DF2). The free adsorbate is in a box, at Γ with 0.01 eV of smearing, relaxed from a conformer that the learned potential OrbMol chose. The DFT code's cutoffs are the middle of a smooth edge, and its single points have its search for lower electronic states. The slab's runs have no spin, though r²SCAN+rVV10 would lower the clean one's free energy at this smearing by 0.43 eV by making it magnetic, which is probably an artefact.", "slab": "The slab was cut from the bulk crystal, with 4 atomic layers. The lowest 2 are held at the bulk's places. Its cell has 64 Pd, and one adsorbate on one side, which is 0.95 per nm².", "search": "The learned potential PET-MAD with D3 and another learned potential proposed poses from 240 starts and 48 further moves. DFT took a few steps in 14 trials, and went on to relax 4. The search was for the whole molecule, and didn't look for its reactions, whose products may lie much lower. A further search with PET-MAD, from 80 more starts, let the molecule's ligands slip on its metal, and DFT's trials include its best whole poses. Starts were put in contact, so a barrier may lie between the gas and a structure here.", "known_errors": "Against 16 measured energies of NH₃ and small organic molecules on Cu, Ag, Au and Pt, r²SCAN+rVV10 failed our check. It missed them by 0.22 eV on average (31% of their mean), always binding too strongly, and changes between like cases by 0.22 eV (42%). The other methods' errors in the energies were 11% in rev-vdW-DF2, 34% in vdW-DF2 and 55% in RPBE (4 cases). None of those adsorbates had Co. Against the RPA on its own structures, on Cu, Ru, Mo and TiN, r²SCAN+rVV10 bound molecules more strongly by 0.42 eV on average (44%, in 38 cases), and atoms and radicals by 0.45 eV (12%, in 17). rev-vdW-DF2 did so by 21% and 13%. In 70 random cases, two searches that were at least as thorough as this one differed by over 0.05 eV in five (by up to 1.2 eV, or about 50%), and in a sixth only one of them found a minimum with the molecule whole. So a lower structure is missed in a few per cent or more. In 25 cases, 1.3 to 2 times the area moved the energy by 0.02 eV on average (1%), and 0.19 at most. On ten metallic faces two more held layers moved CO's and O's energies by 0.06 eV on average (2%), and by 0.13 at most.", "adsorption_energy_eV": {"r²SCAN+rVV10": -2.98, "rev-vdW-DF2": -2.51, "vdW-DF2": -1.56}, "agreement": "The 3 functionals agree on the sign. They span 1.42 eV, or 48% of r²SCAN+rVV10's value.", "log10_of_the_desorption_rate_per_s": {"about": "Only an estimate, which takes the binding energy for the barrier. Its prefactor of 1e16 per second is assumed, and could be off by two or three powers of ten. Each 0.1 eV of error in the energy is about another, and r²SCAN+rVV10 mostly binds too strongly, so the true rate is probably higher, and may lie outside the range. A reaction may come first.", "150 °C": {"r²SCAN+rVV10": -19, "range_over_the_functionals": [-19, -3]}, "300 °C": {"r²SCAN+rVV10": -10, "range_over_the_functionals": [-10, 2]}}, "in_r²SCAN+rVV10": {"geometry": {"about": "A bond here is a distance within 0.4 Å of the sum of two covalent radii, or 0.3 Å with H.", "binding": "2 of its C are each bonded to 1 Pd of the surface; its Co is bonded to 1 Pd of the surface.", "bonds_to_the_surface": {"adsorbate C (which had bonds to 1 Co and 1 O) to surface Pd": {"ang": [1.98, 1.99], "bond_index_ICOBI": [0.56, 0.55]}, "adsorbate Co (which had bonds to 7 C) to surface Pd": {"ang": [2.76], "bond_index_ICOBI": [0.15]}}, "height_of_its_lowest_C_over_the_outermost_Pd_ang": 2.02, "its_most_changed_bonds_free_and_adsorbed_ang": {"Co–C": [[1.716, 1.847], [1.714, 1.841], [2.052, 2.154], [2.092, 2.169]], "C–O": [[1.15, 1.175], [1.15, 1.173]], "C–C": [[1.405, 1.423], [1.437, 1.422], [1.441, 1.431], [1.415, 1.42]]}, "largest_move_in_the_slab_but_for_H_ang": {"Pd": 0.14}, "shortest_distance_to_its_periodic_images_ang": 5.42}, "parts_of_the_energy_eV": {"straining_the_slab": 0.09, "straining_the_adsorbate": 1.54, "between_its_periodic_images_without_the_slab": -0.01, "joining_the_two_in_those_shapes": -4.6}, "rVV10's_term_within_the_whole_eV": -0.81, "bader_charges_e": {"net_on_the_adsorbate's_atoms": 0.04, "at_its_closest_bonds_before_and_after": {"adsorbate C (which had bonds to 1 Co and 1 O)": [0.97, 0.9], "adsorbate Co (which had bonds to 7 C)": [0.67, 0.7], "surface Pd": [-0.03, 0.04]}}, "dipole_of_the_free_adsorbate_debye": 3.1, "work_function_clean_and_covered_eV": [5.33, 4.5], "d_band_centre_of_the_clean_site_from_the_fermi_level_eV": {"Pd": -1.82}, "structure": {"about": "In Å, from the slab's nearest atom, with z along the outward normal.", "cell_ang": [[11.004, 0.0, 0.0], [-5.502, 9.529, 0.0], [0.0, 0.0, 28.0]], "adsorbate": ["Co 1.49 -0.81 2.12", "C 2.52 -1.40 3.82", "C 1.15 -1.14 4.10", "C 0.37 -2.07 3.34", "C 1.26 -2.91 2.61", "C 2.59 -2.49 2.90", "H 3.36 -0.85 4.21", "H 0.77 -0.37 4.75", "H -0.71 -2.13 3.31", "H 0.98 -3.77 2.01", "H 3.49 -2.93 2.49", "C 0.07 0.36 1.95", "O -0.64 1.04 2.58", "C 2.73 0.54 1.90", "O 3.34 1.36 2.47"], "nearest_atoms_of_the_slab": ["Pd 0.00 0.00 0.00", "Pd 2.83 0.01 -0.02", "Pd 1.40 -2.43 -0.10", "Pd 0.03 -4.79 -0.16", "Pd 4.16 -2.40 -0.12", "Pd 4.18 2.40 -0.14", "Pd 2.79 -4.79 -0.16", "Pd 1.40 2.40 -0.15", "Pd -1.36 2.39 -0.13", "Pd -1.36 -2.40 -0.13", "Pd -2.74 -0.01 -0.13", "Pd 5.56 -0.01 -0.14", "Pd 5.53 -4.77 -0.14"]}}, "as_the_other_functionals_relaxed_it": {"rev-vdW-DF2": {"lattice_longer_by_percent": 0.6, "bond_from_its_C_to_Pd_ang": 2.0}, "vdW-DF2": {"lattice_longer_by_percent": 5.1, "bond_from_its_C_to_Pd_ang": 2.07}}, "orbital_levels_from_the_vacuum_eV": {"about": "An empty level within 1.2 eV of the vacuum is left out.", "r²SCAN+rVV10": {"free_adsorbate": {"highest_filled": -5.24, "lowest_empty": -2.22}}}, "runs_below": "They are those on the slab with its adsorbate, and any that ran out of memory. The references' had like inputs, and are left out with their warnings. The first steps were stopped after six on purpose, which the DFT code can call a failure.", "run_times": ["relaxations with a learned potential, and not DFT (79 atoms): 23 s on one shared H100.", "search for poses with the learned potential PET-MAD-S 1.6.0 and D3, 2 runs (79 atoms): 1,304 to 1,404 s each on 16 vCPUs (AMD EPYC).", "r²SCAN+rVV10 first steps from several poses in the DFT code, 4 runs (79 atoms): 714 to 2,004 s each on 8 vCPUs (AMD EPYC, Intel Xeon).", "r²SCAN+rVV10 relaxation, 5 runs (79 atoms): 170 to 1,162 s each on 8 vCPUs (AMD EPYC, Intel Xeon).", "r²SCAN+rVV10 single point, 3 runs (79 atoms): 936 to 1,405 s each on 8 vCPUs (AMD EPYC, Intel Xeon).", "rev-vdW-DF2 relaxation (79 atoms): 546 s on 8 vCPUs (AMD EPYC).", "rev-vdW-DF2 single point (79 atoms): 439 s on 8 vCPUs (Intel Xeon).", "vdW-DF2 relaxation (79 atoms): 589 s on 8 vCPUs (AMD EPYC).", "vdW-DF2 single point (79 atoms): 234 s on 16 vCPUs (Intel Xeon)."]}